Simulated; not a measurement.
{"formula": "WCoP", "space_group": "Pnma", "property": "vacancy", "of": {"defect": "W vacancy", "charge": 0}, "method": {"name": "r²SCAN supercell, relaxed in a fixed cell", "program": "dft", "known_error": "In 25 pure metals the vacancy's energy was 0.3 eV from the measured one on average and up to 1.1 eV off; no alloy or metallic compound was checked, and of magnetic compounds only two oxides, whose O vacancies were 0.3 and 0.9 eV too high."}, "notes": ["It is in a supercell of 72 atoms that repeats every 9.6 Å.", "The values leave out spin–orbit coupling.", "The remaining notes are on the crystal's structure and ground state.", "r²SCAN puts the magnetic metals Cr, Fe and Co too low in energy beside many of their compounds, so one that has been made can seem unstable, most of all where that element is among its competing phases."], "values": {"formation_energy_with_its_atom_put_in_its_element_eV": -0.05, "the_same_with_no_atom_moved_eV": 0.41, "element_as": "bcc W (space group Im-3m)", "change_of_net_moment_muB": 0.0}, "structure": {"cell": {"a": 5.751, "b": 3.732, "c": 6.679}, "sites": [["W", "4c", 0.0333, 0.25, 0.1682], ["Co", "4c", 0.1396, 0.25, 0.569], ["P", "4c", 0.2681, 0.25, 0.8786]], "relaxed_in": "r²SCAN", "starting_structure": "a calculated one from the Materials Project"}, "ground_state": {"method": "r²SCAN", "program": "dft", "energy_above_hull_meV_per_atom": 7, "magnetic_order": "none"}, "notes_on_the_results": {"notes": ["Since its energy is below zero, the perfect crystal would give up some W to the element.", "Relaxing moves the nearest atoms: 5 P by 0.07 to 0.18 Å inwards; 6 Co by 0.01 Å outwards on average.", "A learned potential (PET-OMat) gave DFT its first guess, and found no other low minimum by pushing the atoms around this vacancy."]}, "run_times": {"this_property": ["The learned potential PET-OMat, relaxations of a supercell with a vacancy (71 atoms, 1 defect position): 29 s on 16 vCPUs (AMD EPYC).", "r²SCAN relaxation in a fixed cell, 2 runs (18 k-points): 66 s (71 atoms, 5 steps) and 67 s (72 atoms, 4 steps) on 16 vCPUs (AMD EPYC).", "r²SCAN single point, 5 runs: from 49 s (12 atoms, 1,080 k-points) to 6.7 min (71 atoms, 180 k-points) on 16 vCPUs (AMD EPYC), summing to 15 min.", "r²SCAN single point (12 atoms, 108 k-points): 23 s on 4 vCPUs (AMD EPYC).", "Together these used 4.7 vCPU-hours.", "Its runs, timed or not, include those on the perfect crystal, but not any shared ones behind its element's energy."]}}